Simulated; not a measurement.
{"formula": "CuAl5Se8", "space_group": "C2", "property": "band gap under pressure", "method": {"name": "r²SCAN, from cells of slightly less and more volume with the shape and atoms relaxed, at 0 K", "program": "dft", "known_error": "In our tests of r²SCAN on nine mostly stiff crystals without moments, the gap's dE/d ln V was on average 1.0 eV from the measured one and its dE/dP 7 meV per GPa, though a soft crystal's error per GPa can be many times that."}, "notes": ["The remaining notes are on the crystal's structure and ground state.", "r²SCAN puts Cu's and Ag's filled d levels too high, so such a compound's gap is typically 0.6 to 1.1 eV too narrow, and can close."], "caution": "Some of these results are doubtful; see the notes after them.", "values": {"gap_slope_with_pressure_meV_per_GPa": null, "gap_slope_with_log_volume_eV": null, "least_direct_gap_slope_with_log_volume_eV": null, "hydrostatic_bulk_modulus_GPa": 45.3}, "structure": {"cell": {"a": 7.825, "b": 10.919, "c": 7.829, "beta": 90.22}, "sites": [["Cu", "2a", 0, 0, 0], ["Al", "2a", 0, 0.5138, 0], ["Al", "2b", 0, 0.502, 0.5], ["Al", "2b", 0, 0.9884, 0.5], ["Al", "4c", 0.2379, 0.7514, 0.2439], ["Se", "4c", 0.0023, 0.3729, 0.2481], ["Se", "4c", 0.0131, 0.8698, 0.7503], ["Se", "4c", 0.2462, 0.1287, 0.4942], ["Se", "4c", 0.2479, 0.1322, 0.0074]], "relaxed_in": "r²SCAN", "starting_structure": "a guess, made by putting other elements into another crystal's structure, and relaxing or resizing it with learned potentials"}, "ground_state": {"method": "r²SCAN", "program": "dft", "energy_above_hull_meV_per_atom": 0, "band_gap_eV": 1.6, "magnetic_order": "none"}, "notes_on_the_results": {"notes": ["With 2% less and more volume (steps of 0.02 in ln V), and the shape and atoms relaxed, the pressure changes by +0.95 and −0.87 GPa, which is a bulk modulus of 45.3 GPa. Each 1% of volume changes a by 0.35%, b by 0.29% and c by 0.36%, and the angles too.", "The r²SCAN gap changes by +56 meV when squeezed and by −66 meV when stretched. Those make no single slope. The squeezed side alone gives a dE/d ln V of −2.81 eV and the stretched side −3.29, and neither counts as a result.", "The least direct gap changes by +56 meV when squeezed and by −66 meV when stretched. Those make no single slope. The squeezed side alone gives a dE/d ln V of −2.81 eV and the stretched side −3.29, and neither counts as a result."]}, "run_times": {"this_property": ["r²SCAN relaxation in a fixed cell, 9 runs (14 atoms, 128 k-points): from 27 s (3 steps) to 48 s (4 steps) on 16 vCPUs (AMD EPYC), summing to 5.4 min.", "r²SCAN single point with band energies, 3 runs (14 atoms, 30 k-points, bands at 43 k-points): 9 to 14 s each on 16 vCPUs (AMD EPYC), summing to 35 s.", "Together these used 96 vCPU-minutes."]}}